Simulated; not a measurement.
{"property": "capture of carriers at a defect's level", "host": "crystalline InGaZnO₄, with Ga and Zn ordered in rows", "formula": "InGaZnO4", "space_group": "P2/m", "defect": "S on a site of O", "symbol": "S_O", "level": "(+5/+4)", "lies_on": "site 2 of O's 4 kinds (1 Ga and 3 In at a mean 2.15 Å in the crystal)", "method": "Every value is calculated by DFT, and not measured, in our plane-wave PAW DFT code. Each is under its method's name: the screened hybrid HSE06; DD-r²SCAN, which is r²SCAN with a share of 1/ε∞ = 0.247 of unscreened exact exchange; the middle-range hybrid HISS; or plain r²SCAN, whose gap is too narrow. The cell has 168 sites, on r²SCAN's lattice, with one mean-value k-point and smooth cutoffs centred on 510 eV (HSE06 and HISS) and 540 eV (DD-r²SCAN and r²SCAN). Each charge's start came from a search of many sites, shapes and spins in r²SCAN and HSE06. HSE06 relaxed those starts. To find two states that a downhill path joins, one charge's structure is then given the other charge and relaxed. Each method relaxed both states at those spins, and followed each along the line through the minima, with closed shells kept unpolarised. Lower electronic states were searched for at both minima's structures, and not at the other points. The points take a looser SCF tolerance than the default, which moved a test's energy by under 0.2 meV. Where the carrier leaves its orbital on the defect, the difference of the two curves is extended as a straight line. Levels have Kumagai and Oba's correction (Phys. Rev. B 89, 195205), and count from that method's own band edges. The ions beyond the cell are added, as a second vibration that a point charge displaces, to the relaxation energies, Huang–Rhys factors, light, barriers and cross-sections. Cross-sections follow Alkauskas, Yan and Van de Walle (Phys. Rev. B 90, 075202), on each method's anharmonic curves. All take HSE06's electron–phonon coupling with the bands within 26 meV of the edge, uncorrected for the cell's charge, and a point charge's Sommerfeld factor at HSE06's harmonic mean mass. That analysis is by our own code. There is no spin–orbit coupling, dispersion term, vibrational entropy or narrowing of the gap by vibrations.", "lab_check": {"result": "This kind missed most of the marks that were set before it was compared with measurements. Only its levels passed. The figures are HSE06's, mostly for Si, Ge and GaN, and no gate oxide or silicon nitride was checked.", "levels": "Passed in HSE06 and DD-r²SCAN, and missed in the other two. 55 of 57 were found, and missed by 0.13 eV on average (10% of the gap), and by up to 0.67. DD-r²SCAN's missed by 0.13, HISS's by 0.18 and r²SCAN's by 0.28. Differences within a host missed by 0.14 eV, which is 90% of their mean size, though those over 0.2 eV had the right sign in 93% of pairs. The only three in oxides (Ga₂O₃ and ZnO) were all about 0.4 eV too shallow (34 to 71% of their depth). HSE06's gaps of GaN and AlN are 8% too narrow, and the other hybrids' 5 to 16% too wide. Oxides' gaps may be further off.", "relaxation_energies": "Missed. 20 were too large by 0.17 eV on average (53% of the measured mean), as an offset and not a factor, and the other hybrids' were larger still. In GaN about 0.07 eV of that comes from how the measured ones are defined. Changes within a host were good to 28%, and those over 0.1 eV had the right sign in 96% of pairs. Ten phonon energies were 37% too low, largely as they leave out the ions beyond the cell.", "light": "Missed. All 16 energies were too low, by 0.45 eV on average (17%; DD-r²SCAN's missed by 12% and HISS's by 11%) and by up to 1.3 in ZnO, though changes over 0.2 eV within a host all had the right sign. Ten widths in GaN were within 11% on average, but their order was unreliable.", "cross_sections": "Missed badly. 30 of 44 got a value. The 16 that release under three times their relaxation energy were off by a median factor of 10, and by up to 10⁵. The other 14 were off by a median factor of about 6,000, and by up to 10¹⁰ or more, nearly all too low, as were all 7 at attractive centres.", "barriers": "Missed. The cross-sections' own had a value for only 11, which missed by 0.02 eV on average, or as much as their size. Of the 16 classical barriers on the curves, 8 were under 0.1 eV, and the rest were 0.12 to 2.3 eV. So a high barrier or a small cross-section here doesn't show that the real capture is slow."}, "known_error": "A random sample, of 69 levels of 25 defects, was repeated in HSE06 in a cell about twice as large, at one k-point. In gaps over 2 eV the levels moved by 0.3% of the gap on average, the relaxation energies by 1.5% of their mean and the barriers by 5% of theirs. In narrower gaps those were 1.3%, 7% and 27%, the last mostly in a few cases. Cross-sections typically moved under twofold, but at worst by over 10⁵ (in Ge). By the later, fuller set of those repeats, about one in nine distances between the minima, and one in seven Huang–Rhys factors, moved by 10% or more. Searching 26 crossings in all coordinates changed their barriers by about 20% of their mean, and lowered 5 by over 0.1 eV. In a small cell, VASP's HSE06 repeated 172 sums of the two relaxation energies to 0.3% of their mean in the wider gaps, and to 0.5% in the narrower. In one more it ended in another electronic state, and was 55% higher. A barrier that rests on an extended curve is rough. Searching 47 defects again, with three times the random moves, found a state that was over 0.1 eV lower at 5 of their 154 stable charges (3%), all in oxides.", "definitions": "Q is the mass-weighted distance along the straight line from the higher charge's minimum (x = 0) to the lower's (x = 1). A charge's relaxation energy is its energy at the other's structure above its own minimum. Its phonon energy is from the cell's curvature along Q about that minimum, and its Huang–Rhys factor counts the phonons in its relaxation. A barrier on the curves is the least classical energy at which the two states meet, with the carrier at its band's edge. Tunnelling or a crossing off the line can make a real activation energy far lower, and a repulsive centre's field adds to it. Marcus's is (released − λ)²/4λ, for the mean relaxation energy λ, where the two are within twofold. A capture is inverted if it releases more than the final charge's relaxation energy. Light's energies are vertical ones, between the level and that band's edge. They're given where they lie in the gap and both charges keep the carrier on the defect, and don't show that it glows. A width is at half height, for a Gaussian. It takes one vibration along the line for all those in the cell, and so is narrower than they would give wherever soft and stiff ones both take part. A cross-section is for direct capture by many phonons alone, into one final structure, and is the coefficient over √(3kT/m), with the density-of-states mass. It leaves out capture through excited or hydrogen-like states, other vibrations, Auger capture and light, so a real one can be far larger. The carrier is taken to be in its band, though many oxides trap holes by themselves. A host's atom between the sites, with an empty site beside it, has sometimes just swung aside by about 1 Å, with its bonds whole. A small v is a vacancy.", "notes_with_values_in_HSE06_unless_they_name_another_method": ["Some of these results are doubtful; see the notes after them."], "band_gap_eV": {"HSE06": 3.02, "DD-r²SCAN": 4.08, "HISS": 4.04, "r²SCAN": 1.79}, "level_above_valence_band_eV": {"HSE06": 0.27, "DD-r²SCAN": 0.82, "HISS": 0.76, "r²SCAN": -0.62}, "distance_between_the_minima_u½Å": {"HSE06": 2.96, "DD-r²SCAN": 2.97, "HISS": 3.04, "r²SCAN": 2.69}, "longest_move_of_an_atom_Å": {"HSE06": 0.36, "DD-r²SCAN": 0.36, "HISS": 0.38, "r²SCAN": 0.31}, "part_of_each_relaxation_energy_from_ions_beyond_the_cell_eV": 0.26, "states": [{"charge": 5, "net_spin_μB": 1, "structure_in_HSE06": "One In lies between the sites, with 4 O at 2.03 to 2.07 Å, 1 S at 2.45 Å, 1 Zn at 2.92 Å and 2 Ga at 2.95 Å. One S lies between the sites, with 3 O at 1.53 to 2.01 Å and 1 In at 2.45 Å. A 6-fold site of In is empty, 1.14 Å from the In and 1.30 Å from the S. A 4-fold site of O is empty, 2.92 Å from the In and 1.90 Å from the S. The two empty sites are 2.21 Å apart. Those two atoms are 2.45 Å apart.", "relaxation_is_a_rough_one_from_an_extended_curve_in": "r²SCAN", "relaxation_energy_eV": {"HSE06": 1.11, "DD-r²SCAN": 1.19, "HISS": 1.26, "r²SCAN": 0.97}, "phonon_energy_meV": {"HSE06": 31, "DD-r²SCAN": 32, "HISS": 33, "r²SCAN": 29}, "Huang_Rhys_factor": {"HSE06": 31.0, "DD-r²SCAN": 32.0, "HISS": 34.0, "r²SCAN": 28.0}}, {"charge": 4, "net_spin_μB": 0, "structure_in_HSE06": "One In lies between the sites, with 4 O at 2.06 to 2.09 Å, 1 S at 2.36 Å, 1 Zn at 2.92 Å and 2 Ga at 2.95 to 2.96 Å. One S lies between the sites, with 2 O at 1.58 Å and 1 In at 2.36 Å. A 6-fold site of In is empty, 1.16 Å from the In and 1.20 Å from the S. A 4-fold site of O is empty, 2.93 Å from the In and 1.81 Å from the S. The two empty sites are 2.21 Å apart. Those two atoms are 2.36 Å apart. Of the host's other atoms, these have drawn apart: O–In from 2.23 to 2.91 Å.", "relaxation_energy_eV": {"HSE06": 1.64, "DD-r²SCAN": 1.73, "HISS": 1.86, "r²SCAN": 1.33}, "phonon_energy_meV": {"HSE06": 38, "DD-r²SCAN": 39, "HISS": 40, "r²SCAN": 37}, "Huang_Rhys_factor": {"HSE06": 40.0, "DD-r²SCAN": 41.0, "HISS": 44.0, "r²SCAN": 33.0}}], "electron_capture": {"reaction": "S_O(+5) + e⁻ → S_O(+4)", "centre": "attractive", "energy_released_eV": {"HSE06": 2.75, "DD-r²SCAN": 3.26, "HISS": 3.28, "r²SCAN": 2.41}, "barrier_rests_on_an_extended_curve_in": "HSE06, DD-r²SCAN, HISS and r²SCAN", "Marcus's_barrier_eV": {"HSE06": 0.35, "DD-r²SCAN": 0.56, "HISS": 0.48, "r²SCAN": 0.35}, "emitted_light_eV": {"HSE06": 1.11, "DD-r²SCAN": 1.53, "HISS": 1.43, "r²SCAN": 1.08}, "its_width_at_0_K_eV": {"HSE06": 0.63, "DD-r²SCAN": 0.66, "HISS": 0.69, "r²SCAN": 0.58}, "doubts_on_the_cross_section": "An attractive centre often captures much faster through its hydrogen-like states.", "direct_multiphonon_cross_section_at_300_K_cm²": {"HSE06": 8e-16, "DD-r²SCAN": 2.2e-17, "HISS": 9.1e-17, "r²SCAN": 4.4e-16}, "its_range_among_the_hybrids_in_decades": 1.6, "in_HSE06": {"coupling_eV_per_u½Å": 0.016, "coupling_taken_at": "S_O(+4)", "Sommerfeld_factor_at_300_K": 34.0, "coefficient_at_300_K_cm³_per_s": 1.9e-08, "cross_section_cm²": {"150 K": 3.2e-16, "450 K": 1.6e-15}, "its_activation_energy_near_300_K_eV": 0.05}}, "hole_capture": {"reaction": "S_O(+4) + h⁺ → S_O(+5)", "centre": "repulsive", "energy_released_eV": {"HSE06": 0.27, "DD-r²SCAN": 0.82, "HISS": 0.76, "r²SCAN": -0.62}, "barrier_on_the_curves_eV": {"DD-r²SCAN": 0.04, "HISS": 0.07}, "Marcus's_barrier_eV": {"HSE06": 0.22, "DD-r²SCAN": 0.07, "HISS": 0.1, "r²SCAN": 0.68}, "absorbed_light_that_frees_the_carrier_eV": {"HSE06": 1.91, "DD-r²SCAN": 2.55, "HISS": 2.62, "r²SCAN": 0.71}, "doubts_on_the_cross_section": "A point charge overstates the repulsion of so heavy or weakly screened a carrier.", "direct_multiphonon_cross_section_at_300_K_cm²": {"HSE06": "under 1e-24", "DD-r²SCAN": "under 1e-24", "HISS": "under 1e-24", "r²SCAN": "under 1e-24"}, "in_HSE06": {"coupling_eV_per_u½Å": 0.0029, "coupling_taken_at": "S_O(+5)", "Sommerfeld_factor_at_300_K": 5.5e-11}}, "agreement_between_methods": {"the_level_lies": {"in the gap's lower half": "HSE06, DD-r²SCAN and HISS", "outside the gap": "r²SCAN"}, "the_lower_barrier_on_the_curves_is": {"neither, within 0.05 eV or both too high": "HSE06", "the hole's": "DD-r²SCAN and HISS", "the electron's": "r²SCAN"}, "the_electron's_capture_is": {"inverted": "HSE06, DD-r²SCAN, HISS and r²SCAN"}, "the_hole's_capture_is": {"not inverted": "HSE06, DD-r²SCAN, HISS and r²SCAN"}, "range_of_λ_among_the_hybrids_as_percent_of_its_mean": 13}, "atoms_in_HSE06": {"orbital_that_takes_the_carrier": "By Löwdin's projections at x = 0.5 and one k-point, which can make like atoms differ, it has 37% on S1 (mostly p), 14% on O3 (mostly p), 10% on O1 (mostly p), 7% on In1 (mostly s) and 7% on O2 (mostly p), and 1% on the half of the atoms that is furthest from the defect.", "bonds_and_near_distances_that_change_most_Å_from_+5_to_+4": ["O3–S1 2.012 → 2.474", "Zn2–O3 2.536 → 2.100", "In1–S1 2.449 → 2.360", "Zn1–O3 2.119 → 2.038", "Ga2–O3 1.985 → 1.923", "O10–Zn2 2.052 → 2.111"], "columns": "atom | place at x = 0, in Å from the defect's middle | move to x = 1, in Å | moments at x = 0 and 1, in μB | Bader charges likewise", "nearest_atoms": ["In1 | 0.37 -0.23 -1.46 | -0.01 -0.01 -0.01 | 0.10 0.00 | 1.82 1.80", "S1 | 0.42 -0.23 0.98 | -0.04 0.10 -0.10 | 0.36 0.00 | 1.83 1.32", "O1 | 1.80 0.44 0.98 | 0.03 0.08 -0.01 | 0.09 0.00 | -1.36 -1.32", "O2 | 0.51 -1.76 1.04 | 0.00 0.08 0.06 | 0.07 0.00 | -1.36 -1.33", "O3 | 0.38 -0.25 3.00 | 0.06 -0.01 0.35 | 0.19 0.00 | -1.21 -1.32", "O4 | -1.38 -1.26 -1.43 | -0.03 -0.02 -0.04 | 0.04 0.00 | -1.28 -1.29", "O5 | 0.46 1.82 -1.53 | 0.01 0.03 -0.04 | 0.03 0.00 | -1.30 -1.31", "O6 | 2.17 -1.23 -1.54 | 0.01 -0.01 -0.01 | 0.03 0.00 | -1.30 -1.31", "O7 | 0.49 -0.17 -3.54 | 0.00 0.00 -0.01 | 0.00 0.00 | -1.34 -1.34", "O8 | -2.66 -0.17 2.42 | 0.03 0.00 0.04 | 0.00 0.00 | -1.32 -1.32", "Ga1 | -1.29 0.72 3.15 | 0.10 -0.04 -0.01 | 0.01 0.00 | 1.95 1.95", "In2 | -3.06 -0.37 -0.36 | 0.00 -0.01 -0.02 | 0.00 0.00 | 1.96 1.96", "In3 | -1.22 2.81 -0.48 | 0.01 -0.01 -0.01 | 0.00 0.00 | 1.95 1.94", "O9 | -2.70 1.54 -1.20 | 0.00 0.00 -0.01 | 0.00 0.00 | -1.28 -1.29", "Ga2 | 0.44 -2.23 3.09 | 0.01 0.07 0.01 | 0.01 0.00 | 2.00 2.00", "Zn1 | 2.23 0.78 3.02 | -0.05 -0.03 0.00 | 0.01 0.00 | 1.36 1.36", "O10 | -1.30 0.63 5.01 | -0.06 0.04 0.02 | 0.00 0.00 | -1.33 -1.34", "O11 | 0.39 -2.14 5.01 | 0.01 -0.09 0.05 | 0.01 0.00 | -1.33 -1.34", "Zn2 | 0.49 -0.22 5.53 | 0.01 -0.02 -0.08 | 0.01 0.00 | 1.36 1.37"]}, "curves_in_HSE06": {"columns": "x | Q in u½Å | the cell's energy in eV above its own minimum, of S_O(+5) | of S_O(+4). Brackets mark a point that the curve leaves out, as one charge's electrons are changing their state there or before it, and a dash one that wasn't obtained.", "points": ["-1.09 | -3.22 | 1.233 | –", "-0.74 | -2.19 | 0.621 | (3.070)", "-0.39 | -1.14 | 0.159 | (2.436)", "0.00 | 0.00 | 0.000 | 1.374", "0.25 | 0.74 | 0.060 | 0.785", "0.50 | 1.48 | 0.230 | 0.354", "0.75 | 2.22 | 0.494 | 0.091", "1.00 | 2.96 | 0.846 | 0.000", "1.31 | 3.88 | (1.398) | 0.156", "1.61 | 4.75 | – | 0.634", "1.87 | 5.53 | – | 1.451", "2.12 | 6.26 | – | 2.670"]}, "host_crystal": {"primitive_cell_Å": ["6.6346 0.0248 0.0275", "-1.6479 2.8543 0.0000", "1.6985 0.9806 8.6074"], "supercell_matrix": [[-2, -3, 1], [0, 3, -1], [-1, -3, -1]], "nearest_image_Å": 13.2, "means_over_directions_in_r²SCAN": {"optical_permittivity": 4.05, "static_permittivity": 11.9, "mean_longitudinal_optical_phonon_meV": 70}, "masses_of_one_band_and_valley_in_HSE06": {"electron": {"density_of_states": 0.25, "harmonic_mean": 0.25}, "hole": {"density_of_states": 2.1, "harmonic_mean": 1.7}}}, "notes_on_the_results": {"notes_with_values_in_HSE06_unless_they_name_another_method": ["In S_O(+5), S has left its site.", "S_O(+5) is never the lowest charge (a negative U), by at least 1.08 eV: +6 and 0 are equal at 1.10 eV from the valence band's edge, though their lowest states and its own aren't all on one kind of site.", "This S_O(+4) lies 0.20 eV above the lowest that was found at that charge, which lies on site 4 of O's 4 kinds (3 In and 1 Zn at a mean 2.12 Å in the crystal). The level between the two charges' lowest states, which needs a change of site, is at 0.07 eV from the valence band's edge.", "In S_O(+4), S has left its site.", "S_O(+4) is never the lowest charge (a negative U), by at least 0.05 eV: +6 and 0 are equal at 1.10 eV from the valence band's edge, though their lowest states and its own aren't all on one kind of site.", "In HSE06, DD-r²SCAN, HISS and r²SCAN the charge correction of S_O(+5) is large or fits poorly, so the level is less sure.", "In HSE06, DD-r²SCAN, HISS and r²SCAN the charge correction of S_O(+4) is large or fits poorly, so the level is less sure.", "In r²SCAN the level lies outside the gap, so one of the two charges would give up its carrier to a band."]}, "run_times": ["HSE06 relaxation and search for lower electronic states in our DFT code, 4 runs (168 atoms): 20 to 36 s each on one H200.", "HSE06 in our DFT code: both charges' relaxations, the points of both curves, and the searches for lower electronic states (168 atoms): 160 s on one H200.", "HSE06 relaxation of the perfect supercell, and band edges in the primitive cell, in our DFT code (168 atoms): 20 s on one H200.", "HSE06 electron–phonon couplings with the band edges in our DFT code (168 atoms): 144 s on one H200.", "DD-r²SCAN in our DFT code: both charges' relaxations, the points of both curves, and the searches for lower electronic states (168 atoms): 244 s on one H200.", "DD-r²SCAN relaxation of the perfect supercell, and band edges in the primitive cell, in our DFT code (168 atoms): 27 s on one H200.", "HISS in our DFT code: both charges' relaxations, the points of both curves, and the searches for lower electronic states (168 atoms): 232 s on one H200.", "HISS relaxation of the perfect supercell, and band edges in the primitive cell, in our DFT code (168 atoms): 41 s on one H200.", "r²SCAN in our DFT code: both charges' relaxations, the points of both curves, and the searches for lower electronic states (168 atoms): 884 s on 32 vCPUs (Intel Xeon).", "r²SCAN relaxation of the perfect supercell, and band edges in the primitive cell, in our DFT code (168 atoms): 18 s on 32 vCPUs (AMD EPYC)."]}